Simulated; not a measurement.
{"formula": "Cs2LiAsI6", "space_group": "Fm-3m", "property": "refractive index and optical absorption", "method": {"name": "r²SCAN+rVV10 by independent particles, moved to HSE06's gap, without excitons, local fields, phonons or spin–orbit coupling", "program": "dft", "known_error": "In our tests on 54 crystals with direct gaps over 1.2 eV, it missed the refractive index measured below the gap by 3% on average, while Abbe numbers were about a quarter too high, and absorption near the edge was often only half the measured."}, "notes": ["The onsets share the error of HSE06's gap. In our tests on 150 semiconductors to which it gave 1 to 4 eV, HSE06 missed the measured gap by 0.3 eV on average, and was up to about 1 eV too narrow in ionic ones.", "The remaining notes are on the crystal's structure and ground state.", "The gap of a halide in r²SCAN+rVV10 is typically 25 to 35% too narrow, by our tests.", "With spin–orbit coupling a gap in r²SCAN+rVV10 is usually too narrow, so it needn't be nearer the real one than the gap without."], "caution": "Some of these results are doubtful; see the notes after them.", "structure": {"cell": {"a": 11.613}, "sites": [["Cs", "8c", 0.25, 0.25, 0.25], ["Li", "4a", 0, 0, 0], ["As", "4b", 0.5, 0.5, 0.5], ["I", "24e", 0.254, 0, 0]], "relaxed_in": "r²SCAN+rVV10", "starting_structure": "a calculated one from the Alexandria database"}, "values": {"refractive_index_at_long_wavelengths": 2.38, "electronic_permittivity": 5.68, "refractive_index_at_589_nm": 2.73, "abbe_number": null, "onset_of_direct_absorption_at_1_per_μm_eV": 2.49, "onset_above_band_gap_eV": 0.36, "onset_of_direct_absorption_at_10_per_μm_eV": 2.62, "direct_absorption_at_589_nm_per_μm": 0, "efficiency_of_an_ideal_solar_cell_0.5_μm_thick_by_direct_absorption_percent": 10.6}, "ground_state": {"method": "r²SCAN+rVV10", "program": "dft", "energy_above_hull_meV_per_atom": 40, "magnetic_order": "none"}, "notes_on_the_results": {"notes": ["Every transition is moved up by 0.47 eV, which makes the least direct gap 2.49 eV, as in HSE06. The band gap in HSE06 is 2.13 eV, and without phonons nothing is absorbed between the two.", "The transition across r²SCAN+rVV10's least direct gap, at L, is allowed: its Kane energy 2|p|²/m is 2.62 eV, as a mean over polarisations. That is summed over the 2 transitions within about 0.03 eV of the lowest.", "Up to 9 eV, the mean ε₂, smoothed by 0.1 eV, has peaks of 10 at 3.8 eV, 6.6 at 7.1 eV and 4.9 at 8.4 eV.", "The index rises by 0.6218 from 656 to 486 nm, for an Abbe number of 2.8, which doesn't count, since the crystal absorbs at or near those wavelengths.", "Sunlight (AM1.5G) offers 11.8 mA/cm² above the band gap of 2.13 eV, of which a film 500 nm thick on a mirror, with no reflection at its front, absorbs 6.3 by direct transitions. With only the radiative loss of a perfect absorber with that gap, a film's efficiency would be 10.6%. With so indirect a gap a real film also absorbs with a phonon's help, as silicon does, and could be far more efficient.", "Spin–orbit coupling, which is left out, narrows the least direct gap by 0.30 eV, and may move the onsets by as much. A solar cell's efficiency could be far from this one."]}, "run_times": {"this_property": ["HSE06 single point with band energies (10 atoms, 3×3×3 k-mesh, bands at 3 k-points): 16 s on 16 vCPUs (Intel Xeon).", "r²SCAN+rVV10 single point with independent-particle optics (10 atoms, 4×4×4 k-mesh, 135 bands, k·p interpolation between the k-points): 73 s on 4 vCPUs (Intel Xeon).", "r²SCAN+rVV10 single point with independent-particle optics (10 atoms, 4×4×4 k-mesh, 1 k-point for the optics, 22 empty bands): 49 s on 4 vCPUs (Intel Xeon).", "Together these used 12 vCPU-minutes."]}}